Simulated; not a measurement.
{"formula": "SrMnF6", "space_group": "R-3m", "property": "magnetic ordering temperature, exchange couplings and magnons", "method": {"name": "r²SCAN+U (U = 1.7 eV on Mn) fit to collinear orders' energies, with a classical Monte Carlo", "program": "The DFT code and UppASD 6.0.2", "known_error": "On oxides and fluorides with a U it was mostly too low, and came within a quarter of the measured ordering temperature for 7 of 9 in our first test but only 1 of 11 in a second, where it gave 0.1 to 2 times the measured one, and it was far too high for a ferromagnetic iodide."}, "notes": ["These values belong to the calculated collinear order, which may well not be the real one, and another order would have others.", "The couplings are from the energies of collinear orders, with the relaxed crystal held. 18 runs were made, in cells of up to 32 atoms. The k-meshes have 24 to 50 points.", "The model leaves out anisotropy, which can hold a collinear order against a small gain.", "The Curie–Weiss temperature is much rougher than an ordering temperature, and can have the wrong sign where couplings compete.", "A coupling's neighbours are the number of such pairs that an atom of its first site has, on average.", "With the same couplings, quantum spins S would have mean-field and Curie–Weiss temperatures (S + 1)/S times as large as these classical ones.", "With a U the couplings and magnons may still be too strong. Classical spins order too low, which can hide that in the temperature.", "The remaining notes are on the crystal's structure and ground state.", "In our tests on five chlorides and bromides, the gap in r²SCAN with a U was up to 1.5 eV too narrow. We have tested no fluoride, whose gap may be several eV too narrow.", "r²SCAN+U can choose the wrong magnetic order, or give one to a crystal that really has none."], "caution": "Some of these results are doubtful; see the notes after them.", "values": {"curie_temperature_K": null, "mean_field_temperature_K": null, "curie_weiss_temperature_K": -1.3, "model_keeps_the_order": false, "magnon_bandwidth_meV": null, "mean_spins_with_what_they_induce_μB": {"Mn": 3.0}, "chief_couplings": [{"pair": "Mn–Mn", "distance_Å": 4.69, "neighbours": 6, "J_meV": -0.04}, {"pair": "Mn–Mn", "distance_Å": 6.11, "neighbours": 6, "J_meV": -0.01}, {"pair": "Mn–Mn", "distance_Å": 6.77, "neighbours": 2, "J_meV": -0.01}, {"pair": "Mn–Mn", "distance_Å": 7.12, "neighbours": 6, "J_meV": 0.0}]}, "structure": {"cell": {"a": 7.117, "c": 6.775}, "sites": [["Sr", "3a", 0, 0, 0], ["Mn", "3b", 0, 0, 0.5], ["F", "18h", 0.1168, 0.8832, 0.6614]], "relaxed_in": "r²SCAN+U (U = 1.7 eV on Mn)", "starting_structure": "a calculated one from the Materials Cloud three-dimensional crystals database, as copied in the data set Massive Atomic Diversity"}, "ground_state": {"method": "r²SCAN+U", "program": "dft", "energy_above_hull_meV_per_atom": 0, "magnetic_order": "ferromagnetic", "kind_of_order_is_decided_in_this_method": false}, "notes_on_the_results": {"notes": ["They are fitted to E = −Σ J e·e over pairs of unit vectors, so a positive J favours parallel spins. There are 6 couplings, out to 9.4 Å, which take in those of longer bonds. Of the couplings, 2 are too small to tell from none, and taken as none. The fit misses the energies by 0.00 meV per spin, where those energies span 0.25 meV per spin. One of the orders lies 0.25 meV per spin below the calculated order.", "All of one atom's couplings add up to: Mn −0.35 meV.", "Cooled in UppASD, the model ends in another collinear order, 0.25 meV per spin below this order. In that state the Mn–Mn pairs at 4.69 Å that are parallel in this order have a mean cosine of −1.00, and the Mn–Mn pairs at 6.77 Å that are parallel in this order have a mean cosine of −1.00.", "In a classical Monte Carlo (UppASD) the cooled state orders at 0.33 K, against 0.61 K in mean field. Since that state isn't the collinear order that was calculated, neither of its temperatures is given as a value.", "The remaining notes are on the crystal's structure and ground state.", "The magnetic order is undecided, since the lowest states are too close to rank with confidence.", "The gap depends on the order: in r²SCAN+U and on the same k-points, another state, with opposed spins and no net moment, has a gap that is 0.09 eV wider."]}, "run_times": {"this_property": ["r²SCAN+U single point, 8 runs (spin-polarised): from 15 s (16 atoms, 50 k-points) to 36 s (32 atoms, 25 k-points) on 4 vCPUs, summing to 3.3 min.", "r²SCAN+U single point, 10 runs (32 atoms, spin-polarised): from 10 s to 42 s (both of those: 24 k-points) on 16 vCPUs, summing to 2.6 min.", "UppASD, classical Heisenberg Monte Carlo temperature scan with the model's ground state (1 spin and 10 couplings per cell, supercells of some thousands of spins): 27 s on 16 vCPUs (AMD EPYC).", "Together these used 62 vCPU-minutes."]}}